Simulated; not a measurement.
{"material": "amorphous SiO₂/largely crystalline HfO₂ with an oxide layer of Sn", "family": "dipole layers between amorphous silica and largely crystalline hafnia", "design": {"dopant": "Sn", "codopant": null, "share": 50}, "added_cations_1e14_per_cm2": {"Sn": 7.26}, "method": "Learned potentials made this structure. NEP89 quenched the two films, and PET-MAD relaxed them, and then, with every mass set to 25 u, melted the middle of the stack at 5000 K, held it at 3200 K for 4.5 ps, cooled it to 1400 K in 9 ps and then to 100 K, and relaxed it. r²SCAN at 500 eV (PAW, Γ point, dipole correction) then relaxed it for up to 12 steps, towards 0.12 eV/Å. Atoms tagged 0 stayed where the potentials put them, and those tagged 2 moved as one body. The undoped stacks' and crystalline oxides' values were calculated beforehand in the DFT code, with the same PAW files. A threshold shift is the vacuum step of a blank, which is the same stack with a layer of HfO₂, less this stack's.", "check_against_measurements": "This method missed its check: for six elements, differences between mean shifts were 0.32 V off, where 0.25 was allowed and predicting no change gives 0.44. That supports a large change's direction, and not its size. The other quantities are unchecked. No measured shift was compared for Sn.", "limits": "There is no silicon channel, gate metal or fixed charge, and the layer was put at the interface by hand. The potentials have no explicit long-range electrostatics. PET-MAD's energies favour large dipoles more than r²SCAN's do, so it probably exaggerates differences between layers. The slab's free faces can set its gap. The melt's height is fixed by an assumed volume for each oxide, which the added thickness mostly repeats.", "note": "This is one small glass. Its step scatters from glass to glass by 0.6 to 1.2 V, depending on the layer, so only the mean of many is a prediction. A state's shares are as the DFT code divides it among the atoms, and another division would give other shares.", "zero_of_the_shifts": "The blank only adds HfO₂ to HfO₂, which should shift nothing, yet its vacuum step lies 0.26 ± 0.05 V from that of the stack with no layer, for an unknown cause. So the zero of these shifts is unsure by about that much, and those from the blank were mostly more negative than the measured ones. This layer's mean shift is negative from the blank and positive from the stack with no layer, so the calculation doesn't show which way it moves a threshold.", "threshold_shift_of_all_cells_V": {"mean": -0.005, "standard_error": 0.066, "cells": 121, "mean_from_the_stack_with_no_layer": 0.246}, "r2SCAN": {"vacuum_step_hafnia_less_silica_eV": -1.758, "slab_gap_eV": 1.964, "highest_filled_state_shares": {"O": 0.95, "Si": 0.0, "Hf": 0.05, "Sn": 0.0}, "lowest_empty_state_shares": {"O": 0.53, "Si": 0.02, "Hf": 0.05, "Sn": 0.4}, "threshold_shift_V": 0.667, "largest_force_left_eV_per_angstrom": 0.435, "dopants": {"Sn": {"effective_coordination_number": 4.91, "oxygen_bond_angstrom": 2.024, "share_of_its_oxygens_on_Si": 0.39, "share_of_its_oxygens_on_Hf": 0.61}}, "Si_O_Si_bridges": 41, "oxygens_on_one_Si": 14, "O_O_bonds": 0}, "structure_from_the_learned_potentials": {"cell_angstrom": [10.5, 10.5, 30.0], "elements": "O O O Si O O Si Si O O O O O O Si O O Si Si O O O Si O O Si Si Si Si O O O Si Si O O O O O O O O O Si O Si O O O O O O Si Si Si O Si O Si O Si O O Si O Si Si O O O O O O O Hf Hf O O O Hf O O O Hf O Hf Hf O O O O Hf O Hf O O Hf O Hf O Hf O O Hf O Hf O O O O O O Hf O O O O Hf Hf Hf O O O O O Hf O Hf O O O Hf Hf Hf O O Hf O Hf O O O O O O O O Sn O O Sn O Sn O O O O Sn Sn O O O O Sn O O Sn Sn", "tags": "010101000100110001111001111100000010100001110011001100111000000011110011212111122111122221111111211112222122122221112211222111121211211221221121111111111111111111111111", "positions_angstrom": [[1.491, 1.993, 9.091], [10.24, 3.882, 12.704], [9.067, 2.102, 5.585], [2.9, 5.267, 14.267], [9.126, 8.83, 7.743], [3.593, 3.835, 13.782], [10.117, 4.784, 8.467], [3.852, 3.66, 6.754], [1.049, 8.034, 7.81], [5.576, 8.385, 10.021], [8.272, 7.332, 5.742], [5.706, 0.946, 8.312], [7.232, 2.263, 9.874], [0.438, 10.147, 9.069], [5.2, 6.271, 7.369], [8.322, 10.027, 5.548], [3.523, 3.583, 8.314], [0.928, 0.781, 10.086], [4.231, 4.803, 17.0], [0.161, 8.931, 15.361], [3.195, 9.146, 12.878], [2.605, 4.09, 5.842], [10.39, 8.672, 8.745], [2.089, 0.142, 11.066], [9.376, 9.073, 12.488], [7.193, 2.959, 11.343], [6.129, 9.462, 11.079], [9.554, 4.809, 11.584], [1.323, 4.971, 6.216], [8.034, 4.657, 5.939], [4.728, 7.453, 6.363], [4.507, 6.543, 8.816], [7.152, 0.854, 9.063], [3.943, 8.838, 6.659], [3.128, 7.7, 10.711], [4.949, 4.838, 6.664], [10.236, 4.8, 10.07], [9.481, 3.463, 7.763], [6.614, 1.457, 5.866], [8.233, 0.871, 7.844], [0.058, 4.29, 5.477], [7.302, 10.208, 10.188], [7.07, 0.283, 17.14], [4.134, 7.945, 9.474], [1.112, 4.947, 7.844], [1.286, 8.006, 6.197], [10.188, 1.206, 11.022], [2.514, 3.99, 10.793], [4.82, 10.1, 6.232], [6.773, 6.34, 7.63], [8.068, 4.304, 11.268], [10.063, 7.928, 10.118], [9.26, 3.594, 6.146], [5.319, 1.043, 6.722], [2.774, 2.914, 9.559], [6.206, 0.525, 20.41], [3.403, 0.024, 12.015], [9.29, 6.03, 7.828], [9.034, 8.709, 6.118], [0.013, 8.662, 5.469], [8.076, 6.075, 6.746], [2.578, 8.879, 5.808], [1.52, 6.485, 5.72], [8.101, 0.973, 6.221], [1.34, 5.083, 14.526], [2.69, 7.716, 12.281], [10.101, 7.794, 11.735], [9.394, 6.381, 12.071], [3.565, 8.89, 8.238], [4.25, 2.17, 6.326], [3.222, 6.463, 13.191], [6.662, 8.899, 12.449], [6.934, 5.395, 23.825], [0.452, 1.844, 21.799], [4.222, 5.632, 23.925], [4.99, 9.272, 20.143], [0.078, 7.33, 20.896], [5.706, 5.298, 17.326], [7.41, 3.856, 20.714], [4.338, 1.729, 23.964], [8.246, 0.28, 23.967], [3.224, 10.444, 15.537], [4.804, 3.422, 19.915], [8.954, 4.34, 17.353], [1.256, 10.076, 20.361], [7.003, 7.322, 23.138], [1.44, 3.588, 22.355], [5.3, 7.345, 24.358], [0.02, 3.512, 23.944], [5.076, 8.177, 17.021], [2.621, 6.84, 20.9], [8.234, 9.694, 18.225], [9.015, 0.785, 19.356], [1.256, 4.278, 18.661], [8.248, 1.474, 21.675], [3.211, 5.122, 18.275], [9.596, 9.102, 23.76], [8.845, 3.253, 15.468], [3.959, 5.47, 20.237], [1.847, 2.222, 15.36], [7.506, 2.049, 19.806], [8.062, 8.08, 24.531], [8.349, 6.205, 21.994], [9.212, 5.132, 23.518], [5.729, 1.979, 22.531], [0.846, 0.267, 15.662], [2.752, 2.138, 22.882], [4.932, 5.419, 22.11], [0.471, 6.194, 18.748], [2.368, 5.044, 23.362], [3.017, 0.021, 24.124], [8.521, 9.036, 22.049], [6.424, 3.9, 22.376], [3.618, 9.762, 21.749], [4.409, 0.284, 18.517], [2.198, 4.246, 20.582], [10.295, 6.792, 24.004], [4.211, 8.959, 23.594], [1.398, 8.054, 19.51], [7.543, 1.603, 15.797], [4.669, 3.679, 24.439], [5.53, 0.04, 24.084], [8.057, 3.319, 23.423], [7.629, 2.809, 17.838], [3.333, 8.682, 19.196], [9.391, 5.817, 20.246], [9.857, 3.952, 19.333], [9.423, 1.824, 23.301], [8.111, 5.868, 18.681], [0.244, 0.374, 23.912], [0.41, 3.796, 16.948], [6.455, 7.092, 17.993], [6.866, 0.139, 22.458], [0.497, 0.665, 18.856], [1.769, 10.454, 17.518], [2.915, 7.372, 23.82], [1.725, 0.242, 22.391], [5.24, 6.906, 19.706], [1.332, 6.85, 22.613], [5.837, 8.793, 22.191], [6.839, 8.756, 19.276], [10.496, 5.015, 21.917], [0.874, 8.818, 22.727], [8.14, 0.153, 14.415], [3.678, 5.512, 15.671], [5.788, 3.543, 11.863], [5.74, 1.951, 15.113], [9.222, 0.679, 12.678], [3.856, 1.962, 10.305], [4.052, 3.118, 16.946], [10.329, 7.577, 16.784], [7.72, 1.901, 12.446], [7.814, 8.555, 14.101], [1.886, 2.238, 18.911], [1.85, 7.785, 17.355], [4.857, 10.426, 11.339], [0.03, 1.352, 14.025], [3.414, 9.232, 17.196], [3.788, 1.863, 15.056], [3.499, 1.351, 13.014], [8.153, 8.062, 17.07], [9.481, 5.919, 16.192], [10.215, 8.937, 18.487], [3.893, 2.135, 18.77], [1.095, 7.698, 12.294], [9.933, 0.786, 16.938], [0.23, 3.421, 14.64], [3.926, 3.12, 11.932]]}, "structure_after_r2SCAN": {"cell_angstrom": [10.5, 10.5, 30.0], "elements": "O O O Si O O Si Si O O O O O O Si O O Si Si O O O Si O O Si Si Si Si O O O Si Si O O O O O O O O O Si O Si O O O O O O Si Si Si O Si O Si O Si O O Si O Si Si O O O O O O O Hf Hf O O O Hf O O O Hf O Hf Hf O O O O Hf O Hf O O Hf O Hf O Hf O O Hf O Hf O O O O O O Hf O O O O Hf Hf Hf O O O O O Hf O Hf O O O Hf Hf Hf O O Hf O Hf O O O O O O O O Sn O O Sn O Sn O O O O Sn Sn O O O O Sn O O Sn Sn", "tags": "010101000100110001111001111100000010100001110011001100111000000011110011212111122111122221111111211112222122122221112211222111121211211221221121111111111111111111111111", "positions_angstrom": [[1.491, 1.993, 9.091], [10.098, 3.949, 12.534], [9.067, 2.102, 5.585], [2.761, 5.495, 13.957], [9.126, 8.83, 7.743], [3.413, 4.014, 13.591], [10.117, 4.784, 8.467], [3.852, 3.66, 6.754], [1.049, 8.034, 7.81], [5.39, 8.409, 10.274], [8.272, 7.332, 5.742], [5.706, 0.946, 8.312], [7.24, 2.295, 9.834], [0.434, 10.149, 9.027], [5.2, 6.271, 7.369], [8.322, 10.027, 5.548], [3.523, 3.583, 8.314], [0.895, 0.795, 10.013], [4.074, 5.102, 16.624], [-0.44, 9.221, 14.941], [3.267, 9.28, 12.683], [2.605, 4.09, 5.842], [10.39, 8.672, 8.745], [2.026, 0.188, 11.023], [9.218, 9.215, 12.39], [7.12, 3.204, 11.159], [6.109, 9.492, 11.221], [9.485, 4.968, 11.467], [1.323, 4.971, 6.216], [8.034, 4.657, 5.939], [4.728, 7.453, 6.363], [4.507, 6.543, 8.816], [7.152, 0.854, 9.063], [3.943, 8.838, 6.659], [2.855, 7.78, 10.515], [4.949, 4.838, 6.664], [10.283, 4.906, 10.052], [9.481, 3.463, 7.763], [6.614, 1.457, 5.866], [8.233, 0.871, 7.844], [0.058, 4.29, 5.477], [7.263, 10.223, 10.261], [6.815, 0.755, 16.732], [4.068, 7.94, 9.466], [1.112, 4.947, 7.844], [1.286, 8.006, 6.197], [10.085, 1.296, 10.816], [2.468, 4.026, 10.7], [4.82, 10.1, 6.232], [6.773, 6.34, 7.63], [8.004, 4.536, 11.035], [10.039, 7.966, 10.126], [9.26, 3.594, 6.146], [5.319, 1.043, 6.722], [2.744, 2.915, 9.517], [5.927, 0.935, 19.88], [3.422, 0.218, 11.87], [9.29, 6.03, 7.828], [9.034, 8.709, 6.118], [0.013, 8.662, 5.469], [8.076, 6.075, 6.746], [2.578, 8.879, 5.808], [1.52, 6.485, 5.72], [8.101, 0.973, 6.221], [1.204, 5.362, 14.24], [2.593, 7.922, 12.101], [10.041, 7.924, 11.729], [9.386, 6.492, 12.089], [3.565, 8.89, 8.238], [4.25, 2.17, 6.326], [3.16, 6.604, 12.862], [6.632, 8.872, 12.635], [6.685, 5.815, 23.294], [0.208, 2.258, 21.212], [3.973, 6.052, 23.394], [4.77, 9.656, 19.645], [-0.17, 7.756, 20.338], [5.556, 5.582, 16.946], [7.143, 4.25, 20.162], [4.09, 2.149, 23.433], [7.997, 0.7, 23.436], [2.887, 10.751, 15.181], [4.535, 3.844, 19.536], [8.657, 4.757, 16.899], [0.924, 10.449, 19.849], [6.755, 7.742, 22.608], [1.191, 4.008, 21.825], [5.052, 7.765, 23.827], [-0.229, 3.932, 23.413], [4.791, 8.488, 16.498], [2.342, 7.274, 20.362], [8.051, 10.069, 17.616], [8.73, 1.075, 18.854], [1.04, 4.679, 18.196], [8.004, 1.9, 21.138], [3.002, 5.49, 17.815], [9.348, 9.523, 23.229], [8.612, 3.623, 15.067], [3.691, 5.91, 19.768], [1.595, 2.483, 15.204], [7.261, 2.41, 19.308], [7.814, 8.5, 24.0], [8.1, 6.625, 21.463], [8.964, 5.552, 22.988], [5.48, 2.399, 22.0], [0.628, 0.487, 15.33], [2.504, 2.559, 22.352], [4.684, 5.839, 21.579], [0.295, 6.584, 18.175], [2.119, 5.465, 22.831], [2.768, 0.441, 23.593], [8.272, 9.456, 21.519], [6.175, 4.321, 21.846], [3.372, 10.202, 21.194], [4.153, 0.651, 18.028], [1.942, 4.689, 20.072], [10.047, 7.212, 23.474], [3.963, 9.379, 23.063], [1.139, 8.519, 18.978], [7.259, 2.076, 15.391], [4.421, 4.1, 23.908], [5.281, 0.46, 23.554], [7.808, 3.739, 22.892], [7.369, 3.232, 17.337], [3.102, 9.036, 18.712], [9.128, 6.27, 19.748], [9.601, 4.395, 18.822], [9.175, 2.244, 22.77], [7.928, 6.411, 18.104], [-0.004, 0.794, 23.381], [0.129, 4.218, 16.496], [6.147, 7.461, 17.475], [6.617, 0.559, 21.928], [0.251, 1.19, 18.455], [1.441, 10.672, 17.245], [2.666, 7.792, 23.289], [1.477, 0.663, 21.86], [5.001, 7.33, 19.189], [1.083, 7.27, 22.082], [5.588, 9.213, 21.66], [6.647, 9.144, 18.656], [10.248, 5.44, 21.376], [0.625, 9.239, 22.196], [7.981, 0.491, 14.15], [3.574, 5.831, 15.305], [5.706, 3.854, 11.563], [5.471, 2.325, 14.7], [9.086, 1.008, 12.431], [3.808, 1.944, 10.306], [3.888, 3.431, 16.604], [10.278, 7.714, 16.32], [7.606, 2.271, 12.399], [8.012, 9.028, 14.12], [1.694, 2.651, 18.436], [1.688, 8.149, 16.726], [5.0, 10.638, 11.486], [-0.075, 1.562, 13.746], [3.199, 9.579, 16.764], [3.526, 2.178, 14.819], [3.357, 1.551, 12.86], [7.625, 8.567, 16.068], [9.139, 6.314, 15.605], [9.829, 9.015, 17.868], [3.706, 2.489, 18.437], [1.006, 8.012, 12.374], [9.732, 1.138, 16.561], [0.082, 3.703, 14.448], [3.92, 3.264, 11.806]]}, "run_times": ["melt and quench of 2 cells with the learned potential PET-MAD, 64 runs (168 atoms): 2,210 to 6,397 s each on 4 vCPUs (AMD EPYC, Intel Xeon).", "r²SCAN relaxation, 126 runs (168 atoms): 108 to 1,826 s each on 16 vCPUs (AMD EPYC, Intel Xeon).", "HSE06 single point, 4 runs (168 atoms): 455 to 894 s each on 16 vCPUs (AMD EPYC, Intel Xeon)."]}